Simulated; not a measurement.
{"material": "amorphous Hf₅₁Ba₂₈Ti₂₁ oxide", "nominal_atomic_percent": {"Ba": 10.29, "Hf": 18.75, "O": 63.24, "Ti": 7.72}, "how_its_cells_were_made": "The learned potential PET-MAD-S 1.6 cooled 6 melts of about 101 atoms (starting temperature 4300 to 4500 K) at 95 to 99 K/ps, with its pressure corrected to DFT's, to 45% of their starting temperature, and then to 300 K in a few ps. VASP, in r²SCAN+rVV10 without spin, then relaxed each glass's atoms and volume at 0 K. Springs kept the hot anions from pairing. So fast a quench leaves more disorder than a real glass has, and the composition may really crystallise or unmix.", "cell": "Number 3 of 6. One cell's values scatter about the glass's.", "atoms_in_the_cell": {"Ba": 10, "Hf": 19, "O": 64, "Ti": 8}, "structure": {"method": "A learned potential's quench, last relaxed in r²SCAN+rVV10 by our DFT code.", "cubic_cell_side_angstrom": 11.548, "positions_angstrom": {"Ba": [[3.96, 10.41, 0.75], [4.23, 6.07, 11.52], [3.64, 6.09, 3.81], [9.67, 9.52, 2.94], [11.23, 11.48, 11.22], [9.06, 4.0, 10.81], [8.72, 2.62, 4.12], [0.52, 11.48, 7.42], [3.76, 5.8, 7.57], [4.83, 1.61, 6.31]], "Hf": [[1.35, 10.79, 3.76], [8.23, 5.96, 2.04], [7.62, 5.15, 7.28], [9.65, 8.69, 6.51], [1.32, 2.9, 5.1], [8.1, 1.85, 7.92], [6.54, 7.97, 6.24], [6.27, 3.61, 1.6], [3.52, 2.2, 10.77], [4.74, 10.3, 8.62], [3.89, 9.58, 5.62], [7.62, 10.9, 5.39], [6.1, 8.6, 3.02], [8.42, 9.89, 9.16], [0.02, 6.45, 8.63], [10.39, 5.49, 5.17], [0.9, 7.82, 5.19], [3.53, 2.61, 2.78], [0.22, 4.58, 2.43]], "O": [[7.59, 1.22, 6.06], [6.57, 3.29, 7.47], [4.49, 0.42, 10.16], [6.01, 6.02, 6.35], [10.96, 8.28, 1.16], [1.32, 8.52, 3.22], [5.63, 10.64, 5.47], [1.62, 1.63, 10.5], [11.49, 7.7, 7.01], [7.17, 2.29, 9.82], [8.33, 7.1, 6.97], [1.18, 10.1, 9.65], [8.94, 3.81, 8.28], [1.35, 1.0, 4.75], [11.35, 3.62, 0.72], [7.72, 2.22, 1.66], [7.56, 8.82, 4.66], [3.4, 10.84, 7.16], [2.49, 3.98, 11.04], [4.8, 7.58, 1.97], [5.9, 10.43, 2.39], [4.13, 3.09, 8.84], [1.62, 3.25, 2.9], [7.97, 0.09, 3.48], [6.53, 0.34, 0.39], [5.26, 3.34, 11.22], [2.04, 7.08, 8.8], [10.91, 2.35, 9.64], [3.41, 1.5, 1.14], [7.7, 9.56, 7.19], [10.3, 7.53, 4.81], [11.11, 3.62, 4.41], [0.69, 9.85, 5.37], [11.01, 5.05, 7.06], [4.33, 4.23, 2.1], [5.1, 8.07, 4.71], [3.28, 10.45, 3.9], [6.47, 10.07, 9.83], [9.58, 10.38, 5.46], [1.4, 6.03, 1.75], [5.48, 1.84, 2.99], [9.17, 9.17, 10.86], [9.7, 6.67, 9.41], [2.77, 7.8, 5.81], [5.04, 8.69, 7.37], [6.09, 0.45, 8.21], [0.91, 5.84, 4.54], [10.15, 9.67, 8.18], [0.33, 4.59, 9.39], [10.02, 1.81, 7.18], [7.1, 4.63, 3.1], [9.92, 5.31, 3.04], [3.32, 3.24, 4.84], [3.77, 9.11, 9.87], [0.98, 2.77, 7.05], [6.16, 5.31, 9.09], [0.32, 11.04, 2.14], [7.05, 5.14, 0.6], [8.52, 0.27, 9.37], [2.3, 8.43, 0.34], [8.61, 4.69, 5.63], [0.28, 7.52, 10.43], [9.54, 6.16, 0.52], [7.74, 7.81, 2.21]], "Ti": [[6.71, 0.62, 2.22], [5.8, 3.56, 9.31], [0.81, 3.33, 10.7], [10.91, 3.24, 7.98], [6.49, 0.48, 10.12], [1.07, 7.82, 1.54], [1.95, 8.58, 9.98], [10.06, 7.56, 11.02]]}}, "density": {"method": "The volume that VASP's r²SCAN+rVV10 gave after the learned potential's quench.", "known_error": "It was 4% from the measured density (root mean square) in 45 oxide glasses and dense films.", "g_per_cm3": 6.66}, "thermal_conductivity": {"method": "Calculated by the harmonic theory of Allen and Feldman, in r²SCAN+rVV10 without spin, by our plane-wave PAW DFT code. That relaxed the cell's atoms again at its volume, to 0.003 eV/Å, and found its force constants by perturbation theory, at 500 eV and Γ. They were interpolated to 4×4×4 wavevectors, with the long-ranged forces of the Born charges. A mode's diffusivity sums its couplings to the others by the heat flux, and we gave that sum's delta function a Gaussian's standard deviation of 1 meV, which is four spacings of the lower half of the modes. The modes have Bose–Einstein statistics, and the structure is frozen at every temperature. Anharmonicity, the long free paths of sound waves, any electrons' heat and a film's interfaces are left out.", "known_error": "It usually reads low, and it failed its check on films. For about 55 bulk oxide glasses at room temperature, it gave a median 0.8 of the measured value, and 0.65 to 1.1 for eight in ten. About a quarter of those were measured as diffusivities, which we multiplied by our own heat capacities. For 19 oxide and nitride films the median was 0.8 too, but that range was 0.5 to 1.6, and it predicted the changes between one laboratory's films no better than assuming none. In–Zn and In–Ga–Zn oxides read 0.45 to 0.75, and no oxide of Hf or Zr could be checked. Other temperatures are nearly unchecked, and the cold values can be much lower still, as Si₃N₄'s was at 100 K.", "at_300_k_w_per_m_k": 0.61, "along_x_y_and_z_at_300_k_w_per_m_k": [0.63, 0.591, 0.608], "by_temperature_w_per_m_k": {"100 K": 0.333, "150 K": 0.434, "200 K": 0.511, "250 K": 0.568, "300 K": 0.61, "400 K": 0.662, "500 K": 0.692, "600 K": 0.71}}, "dielectric_response": {"method": "Perturbation theory in r²SCAN+rVV10 by our DFT code, on a shifted 2×2×2 mesh, with the ions' part from the harmonic modes at Γ. One soft mode can dominate that part in a cell.", "known_error": "These weren't themselves checked against measurements. In 356 oxide cells both constants were a median 2% above those of a method in VASP, whose static constant erred by about 25% against measured oxides. That one was 1.6 to 1.8 times too high for five of nine films with much La or Zr, and only 0.4 to 0.6 of the four highest measured constants, those of Nb₂O₅, SrTa₂O₆, LaLuO₃ and a bismuth borate.", "electronic_dielectric_constant": 3.88, "static_dielectric_constant": 18.0, "mean_born_charges_e": {"Ba": 2.8, "Hf": 4.7, "O": -2.39, "Ti": 4.44}}, "run_times": ["r²SCAN+rVV10 relaxation, perturbation theory with a field and Allen–Feldman sums in our DFT code (101 atoms): 855 s on 16 vCPUs (AMD EPYC)."]}